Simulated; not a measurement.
{"formula": "ScPuO4", "space_group": "R-3m", "property": "band gap", "method": {"name": "HSE06, without phonons or spin–orbit coupling", "program": "dft", "known_error": "We have no test on such magnets, and in our tests on four magnetic dioxides of actinides HSE06 missed the measured gap by 0.3 eV on average."}, "notes": ["The least direct gap is taken within one spin.", "Spin–orbit coupling, which is left out, splits a partly filled f shell, and may change this gap markedly.", "Coordinates of k are in the reciprocal axes of the conventional cell.", "The remaining notes are on the crystal's structure and ground state.", "A partly filled 5f shell has several states in r²SCAN, and a calculation can end in one that is up to 0.1 eV per atom above the lowest, with another gap and another ranking of the magnetic orders.", "r²SCAN puts the filled 5f levels of plutonium too high and the empty ones too low, so the real gap may be much wider than r²SCAN's, as it was by 1.5 to 2 eV in our tests of three dioxides.", "r²SCAN can choose the wrong magnetic order, or give one to a crystal that really has none."], "caution": "The crystal's structure or ground state is in some doubt; see the notes after the results.", "values": {"band_gap_eV": 2.6, "gap_type": "indirect", "valence_top_at": "Γ", "conduction_bottom_at": "zone-boundary point k = (0.5, 0, 0.5)", "least_direct_gap_eV": 2.99, "least_direct_gap_at": "zone-boundary point k = (0.5, 0, 0.5)", "band_gap_with_spin_orbit_eV": null}, "structure": {"cell": {"a": 3.783, "c": 16.86}, "sites": [["Sc", "3a", 0, 0, 0], ["Pu", "3b", 0, 0, 0.5], ["O", "6c", 0, 0, 0.1269], ["O", "6c", 0, 0, 0.376]], "relaxed_in": "r²SCAN", "starting_structure": "a calculated one from the Open Quantum Materials Database"}, "ground_state": {"method": "r²SCAN", "program": "dft", "energy_above_hull_meV_per_atom": 20, "band_gap_eV": 1.02, "band_gap_with_spin_orbit_eV": 0.92, "magnetic_order": "ferromagnetic"}, "notes_on_the_results": {"notes": ["Both edges belong to the majority spin.", "HSE06 with spin–orbit coupling isn't set up here for magnets. The change that the coupling makes in r²SCAN would leave a gap of 2.51 eV, but what it does to this partly filled shell there needn't hold in HSE06.", "The remaining notes are on the crystal's structure and ground state.", "The ground state's moments on plutonium are the spins alone, without the orbital moments that spin–orbit coupling brings. The real moments on plutonium, and their order, may be quite different, or they may vanish."]}, "run_times": {"this_property": ["HSE06 single point with band energies, 2 runs (6 atoms, 108 k-points, bands at 2 k-points, spin-polarised): 36 to 38 s each on 16 vCPUs.", "PBEsol+U single point, 2 runs (6 atoms, 32 k-points, spin-polarised): 3 to 4 s each on 4 vCPUs (Intel Xeon).", "PBEsol+U search for the lowest filling of the orbitals (6 atoms, 32 k-points, spin-polarised, light settings): 14 s on 4 vCPUs (Intel Xeon 6975P-C).", "Together these used 21 vCPU-minutes."]}}